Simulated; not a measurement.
{"step": "MoBr2* + H* → MoBr* + HBr*", "face": "β-Mo₂N(001)", "about": "Part of a network of reactions for the thermal atomic layer deposition of Mo2N on itself. In rev-vdW-DF2 it had the lowest surface energy of 12 endings with the film's own formula, of 8 low-index faces that aren't polar, each in its smallest cell. In rev-vdW-DF2's tests of this slab with Cl, CO and an adatom, a finer k-mesh than the energies' moved an energy of adsorption by up to 0.03 eV (1.3%), a wider cell (where the site was the same) by 0.01 eV (0.4%), and more held layers by 0.01 eV (0.6%), where the percentages are of those energies' mean size. In rev-vdW-DF2 3.5% of the bulk crystal's phonon modes are imaginary, down to 125i cm⁻¹, so it may distort, though this slab didn't. By that functional's static energies this ending would take up more N wherever the film is stable, so a lone fragment here binds to a face that would probably be partly covered. Vibrations are taken on a rigid slab, so by the reduced mass the stretch of a bond to one of its N, other than H's, can be a quarter or more too low. The film is taken to be this form of the crystal, though it may grow in another, or be amorphous.", "method": "Plane-wave PAW DFT in our DFT code. rev-vdW-DF2 made the structures and vibrations, from starts that learned potentials proposed, and r²SCAN+rVV10, optB88-vdW and RPBE are single points on those structures. optB88-vdW is close kin to rev-vdW-DF2, so their agreement shows little, and RPBE has no dispersion, so it binds large fragments too weakly. A star marks what is adsorbed. Each fragment is alone in its cell on a clean face, where a film that grows is crowded and rough. Energies are electronic, with no zero-point energy unless they say so. The slab is Mo72N36, with its lowest 72 atoms held, in a cell of 1.08 nm² by 25 Å, with a dipole correction. Its k-mesh is 2×2 shifted for structures and 3×3 shifted for energies, which are extrapolated from a Gaussian smearing of 0.2 eV. Each energy had a search for lower electronic states. rev-vdW-DF2's also tested for a magnet, and the other methods have spin only where it found one. Wavenumbers are with the slab held still, so by the reduced mass the stretch of a bond to one of its atoms is too low, by up to about half where that atom is much the lighter. Reactants and products are each at their lowest found, and apart, from runs that aren't among those timed here. Atoms count as bonded within 1.22 times the sum of their covalent radii plus 0.1 Å, and hollows of different stacking aren't told apart.", "search": "The learned potential PET-MAD began 36 scans and 80 guesses with the bonds half made, and refined the lowest. Another learned potential climbed from 32 copies of the lowest tops. DFT tried 1 of the lowest paths, and a lower one may exist. Moves between sites and conformers are taken to be faster than the step. One calculator jumped between all these structures, which is the likely cause of any warning on its trajectory's energy.", "known_errors": ["Against 15 barriers of small molecules on Ru, Rh, Ir and NiAl, derived from measurements (three are those of functionals that match molecular beams, one of them RPBE), the mean absolute error was 0.41 eV (46% of the mean size) in rev-vdW-DF2, 0.50 (55%) in r²SCAN+rVV10, 0.35 (39%) in optB88-vdW and 0.16 (18%) in RPBE. On average rev-vdW-DF2 put the 7 from the gas 0.56 eV (77%) too low, the 5 splittings on the surface 0.29 eV (31%) too low and the 3 recombinations 0.28 eV (22%) too high. In rev-vdW-DF2, 29 differences between them of over 0.2 eV (0.87 on average) were 58% off, and 86% had the right sign. So rev-vdW-DF2 missed our pass mark (0.2 eV and 25%, with differences under 50% off and 85% right in sign). RPBE met it. Trends between faces are barely tested. No measured case had a halogen, a precursor or a large ligand, or was on Mo or a silicide.", "In all 26 whole reactions that were checked against tabulated enthalpies (of metal halides, carbonyls and RuO₄), all four methods put the way from the gaseous precursor to the film too far uphill, by a mean 1.6 to 1.9 eV a molecule (47% to 57% of the mean size). Their spread doesn't show this error, and how it's shared among the steps is unknown.", "A random 162 steps were searched again on PET-MAD alone, about three times as hard and from another seed. In rev-vdW-DF2 its top was over 0.1 eV lower (about 14% of a typical barrier) in 24, and that much higher in 11. Only 10 of the lower ones were converged saddles that lead to the products, and those were at most 0.5 eV lower.", "As a test of the program alone, VASP made r²SCAN+rVV10 single points on the same structures for 1099 steps of smaller fragments without spin. Its barriers differed from our DFT code's by a mean 0.004 eV (0.6% of their mean size), and by at most 0.03."], "outcome": "On the lowest proposed path DFT couldn't converge this step's saddle, so the barrier is only an estimate, which may be too high or too low. The top is no stationary point: DFT relaxed it with its reacting coordinates held where PET-MAD's path was highest, and with springs on any other bond within the adsorbate that was about to part. ", "reaction_energy_eV": {"rev-vdW-DF2": 2.3, "r²SCAN+rVV10": 2.5, "optB88-vdW": 2.3, "RPBE": 1.98, "range": "0.52 eV, 23% of their mean size (0.20 eV without RPBE)", "signs": "agree"}, "in_rev-vdW-DF2": {"apart": {"MoBr2*": "Mo to 4 Mo; Br to 1 Mo (×2)", "H*": "H to 4 Mo", "MoBr*": "Mo to 5 Mo", "HBr*": "Br to 1 Mo"}, "at_the_top": {"bonds_to_the_slab_Å": {"Mo1–Mo(s)": [2.35, 2.56, 2.58, 2.77, 3.21], "Br2–Mo(s)": [2.79], "Br3–Mo(s)": [2.83, 2.97]}, "own_bonds_Å": {"Mo1–Br2": 2.74, "Br2–H4": 1.85, "Br3–H4": 1.66}, "bader_charge_e": -0.44, "bader_charges_e": {"Mo1": 0.14, "Br2": -0.46, "Br3": -0.36, "H4": 0.24}, "work_function_eV": {"clean": 4.15, "with_it": 4.01}, "d_band_centre_of_the_bonded_atoms_when_clean_eV": -0.33, "largest_move_of_a_slab_atom_Å": 0.24, "wavenumbers_cm-1": "26 45 57 93 102 108 130 167 195 610 705 811"}}, "doubts": ["Some of these results are doubtful; see the notes after them."], "notes_on_the_results": {"doubts": ["The top had the program's warning on its electronic state: density in vacuum."]}, "run_times": ["a search for a fragment's poses with the learned potential PET-MAD (111 atoms): 627 s on 16 vCPUs (Intel Xeon).", "a search for a step's saddles with the learned potential PET-MAD (112 atoms): 2,647 s on 16 vCPUs (AMD EPYC).", "rev-vdW-DF2 search for a saddle and its ends in our DFT code, with the learned potential PET-MAD choosing the steps (112 atoms): 6,741 s on 16 vCPUs (AMD EPYC).", "rev-vdW-DF2 relaxation of a slab in our DFT code (108 atoms): 56 s on 16 vCPUs (AMD EPYC).", "rev-vdW-DF2 single point on a slab in our DFT code, with a search for lower electronic states, 3 runs (108 to 112 atoms): 35 to 535 s each on 16 vCPUs (AMD EPYC, Intel Xeon).", "r²SCAN+rVV10 single point on a slab in our DFT code, with a search for lower electronic states, 2 runs (108 to 112 atoms): 332 to 357 s each on 16 vCPUs (AMD EPYC, Intel Xeon).", "optB88-vdW single point on a slab in our DFT code, with a search for lower electronic states, 2 runs (108 to 112 atoms): 87 to 247 s each on 16 vCPUs (AMD EPYC, Intel Xeon).", "RPBE single point on a slab in our DFT code, with a search for lower electronic states, 2 runs (108 to 112 atoms): 64 to 180 s each on 16 vCPUs (AMD EPYC, Intel Xeon).", "searches for saddles and their ends with a learned potential, and not DFT (112 atoms): 24 s on one shared H100.", "rev-vdW-DF2 force constants of an adsorbate by finite differences in our DFT code (112 atoms): 550 s on 16 vCPUs (AMD EPYC)."]}